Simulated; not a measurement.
{"formula": "UP2O7", "space_group": "P1", "property": "magnetic ground state among collinear orders", "method": {"name": "r²SCAN+U (U = 1 eV on uranium)", "program": "dft", "known_error": "On oxides and halides of Ce and uranium we have tested it on only two measured magnets, which are too few to give its error."}, "notes": ["The moments are spins alone, and a site's is that within a sphere whose radius is about 0.4 of its atom's shortest bond.", "A label such as U1 counts that element's sites, in the structure's order.", "The values with spin–orbit coupling rest on a further run, with no atom moved and the spins started along c. All the others leave it out.", "The moments on uranium are the spins alone, without the orbital moment, which opposes the spin and is usually as large or larger. The real moments on uranium, and their order, may be quite different, or they may vanish.", "In our tests on UO₂, CeO₂ and CeF₃, the gap in r²SCAN+U was about 1 to 3 eV too narrow (against the measured gaps in Chen and Kaltsoyannis, J. Phys. Chem. C 126, 11426, 2022; Lukens et al., Chemical Science, 2023; and Itoh et al., Journal of Luminescence, 2009).", "With spin–orbit coupling a gap in r²SCAN+U is usually too narrow, so it needn't be nearer the real one than the gap without."], "caution": "Some of these results are doubtful; see the notes after them.", "structure": {"cell": {"a": 8.588, "b": 8.779, "c": 8.838, "alpha": 89.68, "beta": 90.41, "gamma": 90}, "sites": [["U", "1a", 0, 0, 0], ["U", "1a", 0.0174, 0.489, 0.4988], ["U", "1a", 0.5172, 0.5004, 1.0437], ["U", "1a", 0.5002, 0.986, 0.5434], ["P", "1a", 0.1068, 0.6001, 0.1043], ["P", "1a", 0.1022, 0.087, 0.4034], ["P", "1a", 0.4141, 0.5832, 0.6391], ["P", "1a", 0.4096, 0.1012, 0.9374], ["P", "1a", 0.6049, 0.9005, 0.1413], ["P", "1a", 0.6078, 0.3863, 0.4373], ["P", "1a", 0.912, 0.4013, 0.9014], ["P", "1a", 0.911, 0.8881, 0.6061], ["O", "1a", 0.0595, 0.4675, 0.99], ["O", "1a", 0.0358, 0.5627, 0.2565], ["O", "1a", 0.0806, 0.0449, 0.2383], ["O", "1a", 0.0466, 0.7501, 0.0413], ["O", "1a", 0.0952, 0.2574, 0.4273], ["O", "1a", 0.2336, 0.0947, 0.9356], ["O", "1a", 0.268, 0.5075, 0.5787], ["O", "1a", 0.2827, 0.592, 0.1088], ["O", "1a", 0.2478, 0.0182, 0.4735], ["O", "1a", 0.4196, 0.7508, 0.5978], ["O", "1a", 0.4716, 0.2516, 0.9963], ["O", "1a", 0.4379, 0.5562, 0.8073], ["O", "1a", 0.4778, 0.0606, 0.7851], ["O", "1a", 0.4575, -0.03, 0.0544], ["O", "1a", 0.5627, 0.5093, 0.5614], ["O", "1a", 0.6013, 0.7314, 0.1085], ["O", "1a", 0.5305, 0.4307, 0.2889], ["O", "1a", 0.5537, 0.2319, 0.4935], ["O", "1a", 0.5778, 0.933, 0.3072], ["O", "1a", 0.735, 0.894, 0.6126], ["O", "1a", 0.7658, 0.4741, 0.9633], ["O", "1a", 0.7513, 0.975, 0.0812], ["O", "1a", 0.7833, 0.3986, 0.4293], ["O", "1a", 0.9385, 0.4394, 0.736], ["O", "1a", 0.9157, 0.2312, 0.9307], ["O", "1a", 0.9846, 0.929, 0.7568], ["O", "1a", 0.972, 0.7383, 0.5457], ["O", "1a", 0.9534, 0.0198, 0.4881]], "relaxed_in": "r²SCAN+U (U = 1 eV on uranium)", "starting_structure": "a calculated one from the Materials Project"}, "values": {"magnetic_order": "ferrimagnetic", "kind_of_order_is_decided_in_this_method": false, "net_moment_μB_per_formula_unit": 1.0, "magnetisation_T": 0.07, "site_moments_μB": {"U1": 1.68, "U2": -1.68, "U3": 1.68, "U4": 1.68}, "with_spin_orbit": {"sizes_of_spin_moments_μB": {"U": 1.58}, "net_spin_moment_μB_per_formula_unit": 0.95}, "without_it_on_the_same_k_points": {"sizes_of_spin_moments_μB": {"U": 1.68}, "net_spin_moment_μB_per_formula_unit": 1.0}, "list_of_orders": [{"order": "spins opposed in none of the U2–U3 pairs at 5.86 Å, all of the U1–U4 pairs at 5.87 Å, none of the U2–U3 pairs at 5.90 Å, none of the U2–U4 pairs at 6.03 Å and none of the U1–U3 pairs at 6.05 Å", "energy_meV_per_magnetic_atom": -0.4}, {"order": "spins opposed in none of the U2–U3 pairs at 5.86 Å, none of the U1–U4 pairs at 5.87 Å, all of the U2–U3 pairs at 5.90 Å, none of the U2–U4 pairs at 6.03 Å and none of the U1–U3 pairs at 6.05 Å", "energy_meV_per_magnetic_atom": -0.2}, {"order": "spins opposed in none of the U2–U3 pairs at 5.86 Å, none of the U1–U4 pairs at 5.87 Å, none of the U2–U3 pairs at 5.90 Å, all of the U2–U4 pairs at 6.03 Å and none of the U1–U3 pairs at 6.05 Å", "energy_meV_per_magnetic_atom": -0.2}, {"order": "spins opposed in all of the U2–U3 pairs at 5.86 Å, all of the U1–U4 pairs at 5.87 Å, all of the U2–U3 pairs at 5.90 Å, all of the U2–U4 pairs at 6.03 Å and none of the U1–U3 pairs at 6.05 Å", "energy_meV_per_magnetic_atom": -0.2}, {"order": "the ground state's order (spins opposed in all of the U2–U3 pairs at 5.86 Å, none of the U1–U4 pairs at 5.87 Å, all of the U2–U3 pairs at 5.90 Å, all of the U2–U4 pairs at 6.03 Å and none of the U1–U3 pairs at 6.05 Å)", "energy_meV_per_magnetic_atom": -0.1}, {"order": "spins opposed in all of the U2–U3 pairs at 5.86 Å, all of the U1–U4 pairs at 5.87 Å, all of the U2–U3 pairs at 5.90 Å, all of the U2–U4 pairs at 6.03 Å and all of the U1–U3 pairs at 6.05 Å", "energy_meV_per_magnetic_atom": 0}]}, "ground_state": {"method": "r²SCAN+U", "program": "dft", "energy_above_hull_meV_per_atom": 11}, "notes_on_the_results": {"notes": ["By their coarse meshes of k-points, the list's energies can be several meV off.", "The lowest orders that were compared lie within 1 meV per magnetic atom of each other, so in this method the crystal would order only below about 10 K, if at all, unless other pairs of spins couple more strongly.", "The crystal's relaxation moved far from the starting structure.", "The crystal lies 11 meV per atom above another structure of this formula, one from the Materials Project in space group Pna2_1.", "The magnetic order is undecided, since the lowest states are too close to rank with confidence. One of them has opposed spins and no net moment, and the values are for another. Spins are opposed in all of the U2–U3 pairs at 5.86 Å and in none of the U1–U4 pairs at 5.87 Å.", "No state is clearly lower than this one, of those found from 34 collinear starts. The list's distances and energies, per U, are from rougher runs with fewer k-points, on the structure relaxed from parallel spins. With the full k-points, and relaxed only where that promised a gain, this state lies 0.2 meV per U below the state that parallel spins led to. Some spins of a parallel start turned over by themselves, so there is no relaxed parallel state to compare with. The list leaves out further states, from −0.2 up.", "The electrons with a U may settle in several states, and this is the lowest that a search found in this cell.", "The ground state's band edges weren't searched for again with spin–orbit coupling, so its gap with that may be too wide."]}}